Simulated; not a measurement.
{"material": "amorphous Si₂₅Ge₂₃Te₅₂", "family": "selector and phase-change alloys", "design": {"base": "Te", "second": "Ge", "second_percent": 23, "third": "Si", "third_percent": 25, "fourth": null, "fourth_percent": 0}, "nominal_atomic_percent": {"Ge": 23.0, "Si": 25.0, "Te": 52.0}, "method": "One cell of this glass, which learned potentials quenched from the melt and DFT then relaxed. One cell's values scatter about the glass's. The melts were cooled under a load, which was chosen to bring six trial glasses near their measured densities. So fast a quench leaves more disorder than a real glass has, and the composition may really crystallise or unmix. VASP then calculated the cells in r²SCAN+rVV10 at one k-point, without spin. A cell counts as relaxed if no force is over 0.15 eV/Å. A learned potential proposes how the ions follow a strain or a field, and directions in which it slides are pinned. That can leave one cell's modulus a fifth too high. The moduli are Voigt's averages, an upper bound. Neighbours are counted within 0.4 Å of the sum of their covalent radii but not across four-membered rings, and their means are over the atoms. The mean bond length averages each kind of bond's median. The formation energy is from the elements' crystals and molecules, whose runs had their own cutoff and k-meshes, with no correction. The electrons' responses are plain r²SCAN's. The spectrum is of independent electrons on a finer mesh, with the empty bands raised by HSE06's shift. Tauc's line is fitted where α is 100,000 to 400,000 per cm. The index is at 1550 nm, from that spectrum alone. The index leaves out the defects' absorption, below the Tauc gap or under 0.25 eV in r²SCAN. A nearly gapless cell's index can be a fifth from the others'.", "check_against_measurements": {"summary": "Against measurements on chalcogenide films and glasses, this method's mean error, and its root-mean-square error in a change, were: density 3% low and 4% (32 cases, and 1 with no value); Young's modulus 14% low and 20% (32 cases); index 7% high and 11% (18 cases); dielectric constant κ 4% high and 24% (8 cases, and 2 with no value); Tauc gap 22% low and 29% (27 cases). Over amorphous materials of all sorts, they were 1% high and 2% for 50 bond lengths, and 1% high and 13% for 53 coordination numbers. Between like materials the Tauc gap did no better than predicting no change. There were too few cases to judge dielectric constant κ. No formation energy or thermal conductivity was compared.", "properties": {"density": {"bar": "met", "least_change_taken_as_resolved": "10%"}, "Young's modulus": {"bar": "missed, with an error in a change of 20%, against a bar of 13% and 44% for predicting no change", "least_change_taken_as_resolved": "22%"}, "refractive index": {"bar": "missed, with an error in a change of 11%, against a bar of 3.5% and 22% for predicting no change", "least_change_taken_as_resolved": "13%"}, "mean bond length": {"bar": "missed, with an error in a change of 2.7% among films, against a bar of 2% and 22% for predicting no change", "least_change_taken_as_resolved": "4%"}, "mean coordination number": {"bar": "missed, with an error in a change of 13% (15% among films), against a bar of 10% and 69% for predicting no change", "least_change_taken_as_resolved": "17%"}}, "failed": {"Tauc gap, between like materials": "an error in a change of 29%, against a bar of 9% and 24% for predicting no change"}}, "atoms_in_the_cell": {"Ge": 23, "Si": 25, "Te": 52}, "density_g_per_cm3": 4.702, "youngs_modulus_gpa": 24.658, "mean_coordination": 2.92, "mean_bond_length_angstrom": 2.58, "formation_energy_ev_per_atom": 0.06, "refractive_index": 3.783, "tauc_gap_ev": 0.848, "bulk_modulus_gpa": 20.879, "shear_modulus_gpa": 9.461, "hse06_gap_between_levels_at_gamma_ev": 0.5, "failures": ["It gave no response to a field. Its gap in r²SCAN is under 0.25 eV, which is too narrow for a finite field."], "structure_from_the_learned_potential": {"cubic_cell_side_angstrom": 14.694, "positions_angstrom": {"Ge": [[6.902, 11.515, 9.023], [1.0, 8.973, 8.686], [0.927, 2.362, 5.384], [4.617, 8.36, 7.7], [2.643, 14.186, 3.166], [6.904, 8.055, 10.575], [1.792, 13.183, 14.24], [1.16, 8.778, 1.268], [8.04, 7.214, 6.072], [12.057, 3.94, 7.22], [14.293, 14.514, 13.909], [2.849, 0.583, 11.45], [4.097, 6.868, 14.377], [2.848, 5.064, 6.776], [12.53, 5.049, 14.146], [14.492, 12.029, 2.627], [11.839, 4.253, 10.666], [12.212, 3.027, 12.733], [11.388, 5.466, 5.263], [9.425, 6.588, 9.241], [14.466, 2.059, 12.812], [1.111, 4.08, 13.587], [13.146, 10.757, 6.311]], "Si": [[6.639, 0.958, 12.365], [0.544, 1.143, 10.724], [7.158, 6.511, 2.131], [10.417, 11.928, 4.232], [7.565, 6.726, 12.513], [6.867, 2.543, 2.665], [6.551, 7.136, 14.581], [11.128, 9.991, 0.956], [9.108, 2.322, 0.168], [10.518, 1.368, 13.238], [11.063, 7.753, 1.76], [13.877, 12.604, 4.877], [9.803, 7.344, 12.947], [5.522, 1.547, 4.322], [9.339, 11.868, 6.359], [10.549, 6.144, 0.141], [5.033, 10.315, 0.701], [7.129, 2.79, 13.736], [13.367, 4.717, 1.628], [9.819, 4.208, 1.39], [6.368, 14.397, 6.761], [5.207, 7.356, 3.138], [1.11, 11.886, 10.172], [0.161, 2.391, 8.756], [8.087, 4.508, 2.972]], "Te": [[14.009, 13.687, 10.166], [9.054, 9.28, 9.948], [10.571, 9.788, 13.172], [5.397, 3.425, 0.746], [0.114, 14.639, 1.948], [5.095, 6.157, 5.301], [3.063, 6.521, 2.081], [13.325, 7.037, 2.732], [3.129, 9.36, 13.939], [10.663, 7.464, 7.057], [2.624, 6.915, 8.931], [14.62, 9.793, 10.952], [0.629, 5.152, 5.392], [5.003, 1.776, 10.575], [11.286, 11.499, 7.994], [3.022, 12.641, 11.676], [11.69, 13.98, 14.04], [3.479, 4.936, 12.703], [7.094, 9.594, 14.174], [6.816, 13.275, 13.193], [2.007, 10.739, 2.961], [14.5, 6.279, 13.027], [2.42, 2.291, 7.719], [5.012, 9.796, 10.143], [8.946, 8.021, 3.216], [2.17, 11.177, 7.98], [14.255, 8.406, 6.628], [4.868, 13.238, 8.341], [3.208, 2.173, 3.589], [8.951, 0.603, 11.283], [5.367, 9.873, 3.178], [11.491, 6.848, 11.035], [2.926, 0.96, 14.002], [6.452, 6.46, 8.504], [11.801, 9.841, 4.29], [5.858, 13.73, 4.354], [11.816, 14.015, 4.535], [1.27, 13.832, 5.55], [8.839, 14.191, 7.241], [11.758, 3.13, 2.693], [7.825, 4.319, 11.792], [8.852, 4.482, 5.424], [10.085, 3.442, 8.913], [13.946, 4.818, 9.057], [13.476, 10.873, 0.494], [0.912, 3.686, 1.5], [9.452, 11.707, 1.89], [13.158, 1.508, 7.096], [7.294, 10.389, 6.483], [8.473, 0.712, 2.0], [4.912, 12.815, 0.579], [6.009, 2.22, 6.695]]}}, "structure_relaxed_by_dft": {"cubic_cell_side_angstrom": 14.707, "positions_angstrom": {"Ge": [[7.028, 11.477, 9.077], [0.982, 8.939, 8.671], [0.747, 2.322, 5.366], [4.656, 8.383, 7.684], [2.666, 14.148, 3.148], [6.963, 8.035, 10.534], [1.729, 13.155, 14.183], [1.084, 8.726, 1.27], [8.003, 7.154, 6.032], [12.387, 4.348, 7.196], [14.351, 14.62, 13.952], [2.85, 0.571, 11.478], [4.007, 6.892, 14.324], [2.786, 5.038, 6.803], [12.533, 5.059, 14.221], [14.493, 11.993, 2.645], [11.967, 4.223, 10.634], [12.218, 3.066, 12.764], [11.285, 5.528, 5.15], [9.46, 6.377, 9.254], [14.472, 2.123, 12.762], [1.039, 4.149, 13.58], [13.186, 10.776, 6.308]], "Si": [[6.662, 0.961, 12.368], [0.579, 1.152, 10.694], [7.12, 6.506, 2.07], [10.434, 11.987, 4.214], [7.579, 6.694, 12.503], [6.841, 2.552, 2.638], [6.486, 7.1, 14.536], [11.178, 9.958, 0.949], [9.105, 2.328, 0.163], [10.547, 1.385, 13.283], [11.062, 7.733, 1.769], [13.875, 12.645, 4.871], [9.818, 7.343, 12.941], [5.528, 1.559, 4.322], [9.347, 11.927, 6.335], [10.533, 6.147, 0.142], [5.01, 10.331, 0.733], [7.143, 2.799, 13.734], [13.352, 4.718, 1.703], [9.765, 4.231, 1.356], [6.397, 14.412, 6.829], [5.179, 7.33, 3.144], [1.124, 11.9, 10.158], [0.251, 2.433, 8.769], [8.029, 4.525, 2.923]], "Te": [[14.055, 13.694, 10.171], [9.121, 9.279, 9.999], [10.544, 9.79, 13.183], [5.364, 3.403, 0.691], [0.144, 14.621, 1.973], [4.923, 6.096, 5.294], [3.025, 6.517, 2.048], [13.312, 7.035, 2.793], [3.059, 9.432, 13.983], [10.547, 7.447, 7.05], [2.666, 6.957, 8.959], [14.643, 9.808, 10.952], [0.577, 5.127, 5.397], [4.988, 1.767, 10.578], [11.317, 11.552, 7.96], [3.059, 12.65, 11.657], [11.737, 14.021, 14.071], [3.401, 4.886, 12.664], [7.027, 9.561, 14.184], [6.923, 13.333, 13.278], [1.935, 10.643, 3.057], [14.504, 6.429, 13.257], [2.437, 2.167, 7.57], [5.066, 9.804, 10.12], [8.928, 7.977, 3.204], [2.062, 11.175, 7.921], [14.206, 8.375, 6.635], [4.962, 13.225, 8.447], [3.19, 2.125, 3.592], [8.998, 0.64, 11.293], [5.365, 9.855, 3.212], [11.499, 6.836, 11.04], [2.894, 0.92, 14.047], [6.432, 6.416, 8.495], [11.774, 9.877, 4.31], [5.897, 13.745, 4.415], [11.832, 14.087, 4.514], [1.265, 13.848, 5.538], [8.884, 14.245, 7.258], [11.689, 3.159, 2.747], [7.876, 4.3, 11.78], [8.803, 4.469, 5.354], [10.274, 3.571, 8.751], [14.388, 4.757, 9.627], [13.517, 10.854, 0.47], [0.88, 3.657, 1.503], [9.504, 11.682, 1.864], [13.16, 1.717, 7.115], [7.339, 10.434, 6.474], [8.45, 0.728, 2.001], [5.033, 12.845, 0.676], [6.038, 2.219, 6.701]]}}, "run_times": ["melt and quench on a learned NEP in LAMMPS, and an anneal on PET-MAD-S 1.6, 6 runs (100 atoms): 1,229 to 1,580 s each on 4 vCPUs (AMD EPYC).", "r²SCAN+rVV10 relaxation in VASP, 6 runs (100 atoms): 597 to 1,730 s each on 16 vCPUs (AMD EPYC).", "r²SCAN response to a field in VASP, 3 runs (100 atoms): 1,087 to 6,137 s each on 16 vCPUs (AMD EPYC, Intel Xeon).", "r²SCAN+rVV10 force constants in VASP, 3 runs (100 atoms): 604 to 1,186 s each on 16 vCPUs (AMD EPYC).", "r²SCAN+rVV10 elastic constants in VASP, 6 runs (100 atoms): 767 to 1,756 s each on 16 vCPUs (AMD EPYC, Intel Xeon).", "HSE06 levels in VASP, 4 runs (100 atoms): 194 to 283 s each on 16 vCPUs (AMD EPYC).", "r²SCAN optical spectrum in VASP, 4 runs (100 atoms): 421 to 992 s each on 16 vCPUs (AMD EPYC, Intel Xeon).", "r²SCAN response to a field in VASP, with no result: 125 s on 16 vCPUs (AMD EPYC)."]}